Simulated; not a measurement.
{"formula": "BaCu2Se2", "space_group": "Pnma", "property": "vacancy", "of": {"defect": "Cu vacancy", "site": ["Cu", "4c", 0.0783, 0.25, 0.4572], "charge": 0}, "method": {"name": "r²SCAN supercell, relaxed in a fixed cell", "program": "dft", "known_error": "In 25 pure metals the vacancy's energy was 0.3 eV from the measured one on average and up to 1.1 eV off, and five vacancies other than O's in compounds with a gap were 0.2 to 1.1 eV too low; no alloy or metallic compound was checked, and of magnetic compounds only two oxides, whose O vacancies were 0.3 and 0.9 eV too high."}, "notes": ["It is in a supercell of 60 atoms that repeats every 10.5 Å.", "This functional tends to spread holes that may really be localised, with a distortion and a deep level, and no starting structure was made to localise a single one.", "Only the neutral defect was calculated, though in a crystal with a gap a charged one may cost less.", "An element's sites are numbered in the order in which the structure lists them.", "The remaining notes are on the crystal's structure and ground state.", "r²SCAN puts Cu's and Ag's filled d levels too high, so such a compound's gap is typically 0.6 to 1.1 eV too narrow, and can close."], "caution": "Some of these results are doubtful; see the notes after them.", "structure": {"cell": {"a": 9.576, "b": 4.198, "c": 10.783}, "sites": [["Ba", "4c", 0.2414, 0.25, 0.1772], ["Cu", "4c", 0.0555, 0.25, 0.8885], ["Cu", "4c", 0.0783, 0.25, 0.4572], ["Se", "4c", 0.341, 0.25, 0.4608], ["Se", "4c", 0.4788, 0.25, 0.8309]], "relaxed_in": "r²SCAN", "starting_structure": "a measured one from the Crystallography Open Database"}, "values": {"formation_energy_with_its_atom_put_in_its_element_eV": -0.3, "the_same_with_no_atom_moved_eV": -0.12, "element_as": "fcc Cu (space group Fm-3m)", "change_of_net_moment_muB": null}, "ground_state": {"method": "r²SCAN", "program": "dft", "energy_above_hull_meV_per_atom": 1, "magnetic_order": "none"}, "notes_on_the_results": {"notes": ["Of the sites that DFT relaxed, the cheapest is Cu2. Since its energy is below zero, the perfect crystal would give up some Cu to the element.", "Relaxing moves the nearest atoms: 4 Se by between 0.06 Å inwards and 0.17 Å outwards; 2 Cu by 0.01 Å outwards on average.", "It has no moment in this cell, where both spins share an odd number of electrons equally, though a lone vacancy would have at least one unpaired. The crystal's gap in r²SCAN is 0.99 eV, and the vacancy leaves 1.0 holes in the valence band or near it. Electrons or holes crowd the band of so small a cell, and an estimate of that, 0.17 eV, has been taken off the energy. Even so, the vacancy's energy can lie 0.5 eV from a lone one's.", "A learned potential (PET-OMat) gave DFT its first guesses, and found no other low minimum by pushing the atoms around this vacancy. Also relaxed: Cu1, 0.06 eV higher (its largest move is Ba's 0.11 Å).", "The remaining notes are on the crystal's structure and ground state.", "An estimate puts this formula's other structure higher. It rests on a stored DFT result in the DFT code's r²SCAN+D3, shifted by a fit to the scale of the DFT code's r²SCAN. Only the shift depends on a structure that a learned potential relaxed."]}, "run_times": {"this_property": ["The learned potential PET-OMat, relaxations of a supercell with a vacancy (59 atoms, 2 defect positions): 39 s on 16 vCPUs (Intel Xeon).", "r²SCAN relaxation in a fixed cell, 3 runs (8 k-points, 4 steps): from 25 s (59 atoms) to 74 s (60 atoms) on 16 vCPUs, summing to 2.7 min.", "r²SCAN single point, 8 runs (59 atoms): from 20 s (8 k-points) to 4.3 min (36 k-points) on 16 vCPUs, summing to 11 min.", "r²SCAN single point, 2 runs (20 atoms): 13 s (24 k-points) and 45 s (108 k-points) on 4 vCPUs (AMD EPYC).", "Together these used 3.8 vCPU-hours.", "Its runs, timed or not, include those on the perfect crystal, but not any shared ones behind its element's energy."]}}